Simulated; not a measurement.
{"formula": "CaLaIn2", "space_group": "P4/mmm", "property": "orbital make-up of the electronic states", "method": {"name": "r²SCAN, with Löwdin's projections of the states", "program": "our DFT code", "known_error": "In our tests on 61 crystals, our DFT code and VASP agreed within 0.05 eV on a centre and 1 point on a share nine times in ten, but another choice of orbitals often changes a share by 10 to 60% of itself, and typically moves a centre by 0.1 eV, or by 0.3 for an early metal's d and 0.7 for a metal's p."}, "notes": ["Our DFT code projects the states on free atoms' orbitals, made orthogonal by Löwdin's method, and our own script averages over energy, so counts and shares are approximate.", "A shell's centre is the mean energy of the middle 80% of its filled states, over all its element's atoms, and its marks are the means around their 10% and 90% points. Its count includes its share of the bonds, so a formally empty shell has one too.", "Energies are from the Fermi level, and states are counted down to −12 eV, or −17 for La 5d, In 5s and In 5p. A shell may have gaps between its marks, so its centre is a mean and needn't be a level. Weight in a distant band can pull a mark far out, and the centre too.", "Densities of states are of both spins, and are converged to about 5%, except beside narrow peaks and in dips. Those at the Fermi level are averaged over about 0.1 eV, so beside a steep edge they take in its tail.", "The rest of the states lies in shells that aren't named, such as most elements' outer s, or in no orbital, as between the atoms. Most metals' empty p shells aren't projected on, so their neighbours' counts and shares take in part of that weight.", "The empty d shell of Ca is projected on for the shares, and not for the counts.", "The d shells of Ca and La are wide enough to take in part of the neighbours' states, so their weight in the filled states and at the Fermi level can be too high.", "The f shell of La is empty in the free atom, so its count is mixed in from other states, and its weight in the filled states and at the Fermi level depends much on the projection.", "These states are calculated without spin–orbit coupling, which would split In 5p."], "structure": {"cell": {"a": 5.481, "c": 4}, "sites": [["Ca", "1a", 0, 0, 0], ["La", "1c", 0.5, 0.5, 0], ["In", "2e", 0, 0.5, 0.5]], "relaxed_in": "r²SCAN", "starting_structure": "a calculated one from the Alexandria database"}, "values": {"filled_shells": {"La 5d": {"electrons_per_atom": 2.3, "centre_eV": -1.87, "lower_mark_eV": -5.3, "upper_mark_eV": -0.2}, "La 4f": {"electrons_per_atom": 0.1, "centre_eV": -0.92, "lower_mark_eV": -3.2, "upper_mark_eV": -0.1}, "In 5s": {"electrons_per_atom": 1.4, "centre_eV": -5.34, "lower_mark_eV": -6.4, "upper_mark_eV": -3.1}, "In 5p": {"electrons_per_atom": 2.3, "centre_eV": -1.5, "lower_mark_eV": -3.9, "upper_mark_eV": -0.4}}, "states_at_the_fermi_level_per_eV_per_atom": 0.52, "mean_states_per_eV_per_atom_in_ranges_from_the_fermi_level": {"−1.5 to 0 eV": 0.67, "−0.3 to 0 eV": 0.69, "0 to 0.3 eV": 0.46, "0 to 1.5 eV": 0.92}, "shares_at_the_fermi_level_percent": {"In 5p": 38, "La 5d": 37, "Ca 3d": 13, "La 4f": 5, "In 5s": 4, "the rest": 4}, "states_at_the_fermi_level_per_eV_per_atom_of_its_element": {"Ca 3d": 0.27, "La 5d": 0.77, "La 4f": 0.096, "In 5s": 0.04, "In 5p": 0.39}}, "ground_state": {"method": "r²SCAN", "program": "our DFT code", "energy_above_hull_meV_per_atom": 18, "magnetic_order": "none"}, "notes_on_the_results": {"notes": ["Within 1.5 eV of the Fermi level the density of states, per eV and atom and averaged over about 0.1 eV, is highest (1.84) at +1.45 eV. Within 1.5 eV of the Fermi level it is lowest (0.44) at +0.10 eV.", "The remaining notes are on the crystal's structure and ground state.", "The crystal's relaxation began in space group Cmmm with 4 atoms in the primitive cell, and ended within 0.03 Å of the higher symmetry of space group P4/mmm.", "Another structure of this formula, one built by analogy with a form of CaCeIn₂, in space group Fm-3m, lies 11 meV per atom below the crystal."]}, "run_times": {"this_property": ["Our DFT code, r²SCAN single point with density of states, 2 runs (4 atoms, 441 k-points, 2,304-point k-mesh for the density of states): 50 to 82 s each on 4 vCPUs (Intel Xeon).", "Of these, the runs added for the analysis of the shells (methods run: r²SCAN) used 3.3 vCPU-minutes.", "Of these, the runs added for the analysis of the Fermi level (methods run: r²SCAN) used 5.5 vCPU-minutes.", "A calculation may also rest on runs that weren't added for it."]}}